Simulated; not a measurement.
{"formula": "Ni4B3", "space_group": "C2/c", "property": "orbital make-up of the electronic states", "method": {"name": "r²SCAN, with Löwdin's projections of the states", "program": "our DFT code", "known_error": "In our tests on 61 crystals, our DFT code and VASP agreed within 0.05 eV on a centre and 1 point on a share nine times in ten, but another choice of orbitals often changes a share by 10 to 60% of itself, and typically moves a centre by 0.1 eV, or by 0.3 for an early metal's d and 0.7 for a metal's p."}, "notes": ["Our DFT code projects the states on free atoms' orbitals, made orthogonal by Löwdin's method, and our own script averages over energy, so counts and shares are approximate.", "A shell's centre is the mean energy of the middle 80% of its filled states, over all its element's atoms, and its marks are the means around their 10% and 90% points. Its count includes its share of the bonds, so a formally empty shell has one too.", "Energies are from the Fermi level, and states are counted down to −12 eV, or −17 for B 2p. A shell may have gaps between its marks, so its centre is a mean and needn't be a level. Weight in a distant band can pull a mark far out, and the centre too.", "Densities of states are of both spins, and are converged to about 5%, except beside narrow peaks and in dips. Those at the Fermi level are averaged over about 0.1 eV, so beside a steep edge they take in its tail.", "The rest of the states lies in shells that aren't named, such as most elements' outer s, or in no orbital, as between the atoms. Most metals' empty p shells aren't projected on, so their neighbours' counts and shares take in part of that weight."], "values": {"filled_shells": {"Ni 3d": {"electrons_per_atom": 8.8, "centre_eV": -2.61, "lower_mark_eV": -5.0, "upper_mark_eV": -1.0}, "B 2p": {"electrons_per_atom": 2.7, "centre_eV": -5.73, "lower_mark_eV": -9.9, "upper_mark_eV": -2.1}}, "states_at_the_fermi_level_per_eV_per_atom": 0.39, "mean_states_per_eV_per_atom_in_ranges_from_the_fermi_level": {"−1.5 to 0 eV": 0.89, "−0.3 to 0 eV": 0.43, "0 to 0.3 eV": 0.36, "0 to 1.5 eV": 0.31}, "shares_at_the_fermi_level_percent": {"Ni 3d": 72, "B 2p": 21, "the rest": 6}, "states_at_the_fermi_level_per_eV_per_atom_of_its_element": {"Ni 3d": 0.49, "B 2p": 0.19}}, "structure": {"cell": {"a": 6.302, "b": 4.856, "c": 7.795, "beta": 101.69}, "sites": [["Ni", "8f", 0.0455, 0.2479, 0.4959], ["Ni", "8f", 0.207, 0.4287, 0.7914], ["B", "4e", 0, 0.9191, 0.25], ["B", "8f", 0.2353, 0.0759, 0.9399]], "relaxed_in": "r²SCAN", "starting_structure": "a measured one from the Crystallography Open Database"}, "ground_state": {"method": "r²SCAN", "program": "our DFT code", "energy_above_hull_meV_per_atom": 0, "magnetic_order": "none"}, "notes_on_the_results": {"notes": ["Within 1.5 eV of the Fermi level the density of states, per eV and atom and averaged over about 0.1 eV, is highest (2.12) at the lower end of that range. Within 1.5 eV of the Fermi level it is lowest (0.23) at +0.90 eV."]}, "run_times": {"this_property": ["Our DFT code, r²SCAN single point with density of states (14 atoms, 405 k-points, 2,601-point k-mesh for the density of states): 24 s on 16 vCPUs (AMD EPYC)."]}}